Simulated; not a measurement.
{"formula": "Ba3In2As4", "space_group": "C2/c", "property": "relaxed structure and formation energy", "method": {"name": "r²SCAN+rVV10", "program": "dft", "known_error": "On compounds with a large volume per atom in our tests, it missed measured formation enthalpies by 0.06 eV per atom and volumes by 1.7% on average. Its competing phases and elements may have used any of our builds. Put on one zero, their energies agreed within 0.13 meV per atom in nine of ten, but about one magnetic run in fifty ended in another state."}, "notes": ["A learned potential took the relaxation's first steps, and DFT finished it. No distortion of lower symmetry was looked for, except any that an order of spins or orbitals brings, so the crystal may be unstable against one.", "The hull is built from a list of measured and predicted phases of these elements, in the same method. Most of those were relaxed by a learned potential and then loosely by DFT, which in a few left the potential's cell as it was.", "A label such as Ba1 counts that element's sites, in the structure's order.", "The formation energy is relative to bcc Ba, fcc In and grey As.", "The gap in r²SCAN+rVV10 is typically 20 to 30% too narrow, by our tests."], "structure": {"cell": {"a": 14.335, "b": 11.154, "c": 7.217, "beta": 90.31}, "sites": [["Ba", "4e", 0, 0.0982, 0.25], ["Ba", "8f", 0.1232, 0.3716, 0.9581], ["In", "8f", 0.204, 0.1231, 0.5835], ["As", "8f", 0.114, 0.3266, 0.472], ["As", "8f", 0.1568, 0.0874, 0.9343]], "relaxed_in": "r²SCAN+rVV10", "before_relaxation": {"source": "a calculated one from the Open Quantum Materials Database", "space_group": "C2/c", "cell": {"a": 14.47, "b": 11.263, "c": 7.309, "beta": 90.44}, "sites": [["Ba", "4e", 0, 0.0977, 0.25], ["Ba", "8f", 0.1238, 0.372, 0.9581], ["In", "8f", 0.2039, 0.1233, 0.5833], ["As", "8f", 0.1131, 0.327, 0.4715], ["As", "8f", 0.1564, 0.0881, 0.9342]]}}, "values": {"formation_energy_eV_per_atom": -1.081, "energy_above_hull_meV_per_atom": 0, "cohesive_energy_eV_per_atom": 3.77, "band_gap_eV": 1.15, "gap_is_direct": true, "least_direct_gap_eV": 1.15, "density_g_per_cm3": 5.42, "volume_Å3_per_atom": 32.05, "magnetic_order": "none", "dimensions_of_bonding": 3, "is_polar": false, "nearest_neighbours_Å": {"In–As": 2.65, "Ba–As": 3.21}, "neighbours": {"Ba1": "6 As (2 at 3.21, 2 at 3.33 and 2 at 3.42 Å) [BaAs₆ octahedron, angles 78 to 103°]", "Ba2": "6 As at 3.21 to 3.74 Å and 1 In at 3.76 Å [BaAs₆ octahedron, uneven bonds, angles 78 to 107°]", "In": "4 As at 2.65 to 2.73 Å [InAs₄ tetrahedron, angles 101 to 120°]", "As1": "2 In at 2.70 and 2.73 Å (76° apart) and 5 Ba at 3.37 to 3.74 Å", "As2": "2 In at 2.65 and 2.67 Å (117° apart) and 4 Ba (2 at 3.21, 1 at 3.28 and 1 at 3.33 Å)"}, "shortest_distances_of_other_pairs_Å": {"In–In": 3.35}, "lowest_mixture_of_other_formulas": [{"formula": "Ba5In2As6", "space_group": "Pbam", "share_of_atoms": 0.722, "formation_energy_eV_per_atom": -1.156, "structure_is_by_analogy": true}, {"formula": "BaIn2As2", "space_group": "P2_1/m", "share_of_atoms": 0.278, "formation_energy_eV_per_atom": -0.805, "structure_is_by_analogy": true}], "energy_above_that_mixture_meV_per_atom": -23}, "notes_on_the_results": {"notes": ["Through its 6 As, Ba1 shares faces with 2 Ba, edges with 2 Ba and 4 In, and corners with 10 Ba (Ba–As–Ba 120 to 146°) and 4 In. Through its 6 As, Ba2 shares a face with 1 Ba, edges with 6 Ba and 3 In, and corners with 7 Ba (Ba–As–Ba 120 to 164°) and 6 In. Through its 4 As, In shares edges with 5 Ba and 1 In, and corners with 8 Ba and 2 In (In–As–In 117°).", "Another structure of this formula, one built by analogy with a form of Ca₃In₂As₄, in space group Pnnm, lies 5 meV per atom above the crystal, which counts as a tie, and has nearly the same volume.", "The relaxed crystal is itself among the listed phases, one built by analogy with a form of Ba₃In₂P₄.", "No moments survive from a start with parallel spins.", "The band gap is direct, at Γ."]}, "run_times": {"relaxation_and_ground_state": ["The learned potential PET-MAD, first guess at the structure, which DFT may not use (18 atoms): 13 s on 4 vCPUs (AMD EPYC).", "r²SCAN+rVV10 single point, 2 runs (18 atoms): 15 s (64 k-points) and 16 s (16 k-points, spin-polarised) on 16 vCPUs (AMD EPYC).", "r²SCAN+rVV10 relaxation (18 atoms, 16 k-points, 5 steps): 17 s on 16 vCPUs (AMD EPYC).", "r²SCAN+rVV10 single point with band energies (18 atoms, 16 k-points, bands at 58 k-points): 26 s on 16 vCPUs (AMD EPYC).", "r²SCAN+rVV10 single point with band energies (18 atoms, 16 k-points, bands at 5 k-points): 34 s on 4 vCPUs (AMD EPYC).", "Together these used 23 vCPU-minutes."]}}